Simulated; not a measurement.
{"formula": "ZrBr2Cl2", "space_group": "P2/c", "property": "band gap", "method": {"name": "HSE06, without phonons or spin–orbit coupling, but for the values that name the coupling", "program": "dft"}, "notes": ["HSE06's band edges were sought on its k-mesh, at points where the ground state's bands lie at or near their edges, and where its own levels pointed to a narrower gap. So a place that symmetry doesn't fix is usually taken from those bands, and is only rough.", "Coordinates of k are in the reciprocal axes of the conventional cell."], "values": {"band_gap_eV": 4.06, "gap_type": "indirect", "valence_top_at": "Γ", "conduction_bottom_at": "near k = (0.36, 0.04, −0.48)", "least_direct_gap_eV": 4.21, "least_direct_gap_at": "Γ", "band_gap_with_spin_orbit_eV": 4.0}, "structure": {"cell": {"a": 6.574, "b": 7.399, "c": 6.5, "beta": 109.8}, "sites": [["Zr", "2e", 0, 0.1723, 0.25], ["Br", "4g", 0.2384, 0.1186, 0.9983], ["Cl", "4g", 0.2497, 0.3712, 0.4796]], "relaxed_in": "r²SCAN+rVV10", "starting_structure": "a calculated one from the Open Quantum Materials Database"}, "ground_state": {"method": "r²SCAN+rVV10", "program": "dft", "energy_above_hull_meV_per_atom": 8, "band_gap_eV": 3.31, "magnetic_order": "none"}, "notes_on_the_results": {"notes": ["The gap with spin–orbit coupling is HSE06's, less the 0.06 eV that the coupling takes from the gap in r²SCAN on this structure.", "The remaining notes are on the crystal's structure and ground state.", "The crystal lies 8 meV per atom above another structure of this formula, one from OQMD in space group P2/c too but with its atoms arranged differently."], "on_the_method": {"known_error": "In our tests on ten ionic halides to which it gave 4 to 6 eV, HSE06 was 1.1 to 2.6 eV narrower than the measured band gap."}}, "run_times": {"this_property": ["HSE06 single point with band energies (10 atoms, 20 k-points, bands at 9 k-points): 20 s on 16 vCPUs (Intel Xeon).", "r²SCAN single point, 2 runs (10 atoms): 12 s (36 k-points) and 26 s (128 k-points) on 4 vCPUs (Intel Xeon).", "r²SCAN single point with band energies (10 atoms, 36 k-points, bands at 86 k-points): 13 s on 16 vCPUs (Intel Xeon).", "r²SCAN single point with band energies, 2 runs (10 atoms, 36 k-points): 8 s (bands at 15 k-points) and 9 s (bands at 25 k-points) on 4 vCPUs (Intel Xeon).", "r²SCAN+SOC single point with band energies (10 atoms, 36 k-points, with a search for the band edges over many further k-points): 15 s on 16 vCPUs (Intel Xeon).", "Together these used 16 vCPU-minutes.", "Of these, the runs added for a study of the band edges with spin–orbit coupling (methods run: r²SCAN, r²SCAN+SOC) used 11 vCPU-minutes.", "A calculation may also rest on runs that weren't added for it."]}}